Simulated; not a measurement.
{"formula": "BN", "space_group": "F-43m", "property": "phonon-limited carrier mobility", "of": {"carriers": "electrons"}, "method": {"name": "Iterated Boltzmann equation with all phonons and electron–phonon matrix elements in PBEsol at the structure given, dipoles and quadrupoles included, on bands that our own script fitted to HSE06's, without spin–orbit coupling", "program": "ABINIT 10.8.3, and our DFT code for HSE06's bands", "known_error": "It leaves out defects, dopants and two-phonon scattering, and in our tests on ten mobilities it gave 0.7 to 3.2 times the measured value, and typically 1.7 times."}, "notes": ["The remaining notes are on the crystal's structure and ground state.", "The measured crystal that matches it was made under high pressure, and may be only metastable at normal pressure.", "A real form can lie above another if it is made at high pressure or temperature. DFT can also misrank two forms, as r²SCAN puts rutile above anatase, and hcp Co above bcc.", "The gap in r²SCAN is typically 20 to 30% too narrow, by our tests."], "caution": "Some of these results are doubtful; see the notes after them.", "values": {"drift_mobility_300K_cm2_per_V_s": 1500, "weighted_mobility_300K_cm2_per_V_s": 1200, "diffusion_coefficient_300K_cm2_per_s": 39, "momentum_relaxation_time_300K_fs": 310, "acoustic_branches_share_of_resistance_to_nearest_5_percent": 70, "conductivity_mass_300K_in_electron_masses": 0.37, "density_of_states_mass_of_all_valleys_300K_in_electron_masses": 0.86, "effective_density_of_states_300K_1e19_per_cm3": 2.0, "modelled_seebeck_coefficient_at_1e18_per_cm3_300K_microvolt_per_K": -440, "modelled_highest_power_factor_300K_microwatt_per_cm_K2": 160, "electronic_permittivity": 4.2, "static_permittivity": 6.5, "highest_phonon_energy_meV": 161}, "structure": {"cell": {"a": 3.61}, "sites": [["B", "4a", 0, 0, 0], ["N", "4c", 0.25, 0.25, 0.25]], "relaxed_in": "r²SCAN", "starting_structure": "a measured one from the Crystallography Open Database"}, "measured": ["The measured static permittivity is 6.8, from the refractive index's dispersion, on thin platelets (Eremets et al., Physical Review B, 1995).", "The measured electronic permittivity is 4.46, from optical interference spectra, on platelets (Eremets et al., Physical Review B, 1995).", "A static permittivity can change greatly with temperature where a phonon is soft."], "ground_state": {"method": "r²SCAN", "program": "our DFT code", "energy_above_hull_meV_per_atom": 59, "magnetic_order": "none"}, "notes_on_the_results": {"notes": ["The power factor isn't converged with the carriers' mesh of wavevectors.", "The electrons lie in three valleys at X.", "The permittivities are PBEsol's, with its gap widened by 1.45 eV, as much as HSE06 widens it between PBEsol's edges. 1/ε∞ − 1/ε₀, together with the polar phonons' energy, sets how strongly those of long wavelength scatter. At shorter wavelengths the scattering keeps more of PBEsol's own screening.", "The Seebeck coefficient and the power factor are from a model with these carriers alone, in which the conductivity is a power of the energy, fitted to the Boltzmann equation's solution. The power factor is the highest within the doping that the model covers, at about 3 × 10¹⁹ per cm³. The model leaves out scattering by dopants, screening by their carriers, and phonon drag. In our tests on 19 samples of seven crystals, within the doping that it covers, it gave 0.3 to 1.4 times the measured Seebeck coefficients, and typically 0.8 times. It gave 1.2 to 6 times four measured power factors. Whether a crystal with so wide a gap can be doped that far isn't calculated. With a third as many wavevectors the power factor is 31% higher, so it isn't converged and is probably too high.", "With PBEsol's own bands (conductivity mass 0.39 mₑ) and electronic permittivity (4.6), the mobility would be about the same. With a third as many wavevectors for the carriers, the mobility is 24% higher, so a finer mesh would probably lower it further.", "The remaining notes are on the crystal's structure and ground state.", "The crystal lies 59 meV per atom above another structure of this formula, a measured one (COD 9008997) in space group P6_3/mmc, whose strongest bonds, judged by their lengths, form layers."]}, "run_times": {"this_property": ["ABINIT, PBEsol search for band valleys with its ground state (2 atoms): 26 s on 32 vCPUs (AMD EPYC).", "ABINIT, PBEsol DFPT electron–phonon coupling with its ground state and iterative Boltzmann mobilities (2 atoms, 6×6×6 q-mesh, k-meshes up to 70×70×70 near the band edge): 6.5 min on 32 vCPUs (Intel Xeon)."]}}